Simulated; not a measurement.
{"formula": "Sr2Ir3Sn", "space_group": "R-3m", "property": "plasma frequency and Fermi velocity", "method": {"name": "r²SCAN", "program": "The DFT code and BoltzTraP2 26.3.1", "known_error": "In our tests on 28 metals, its plasma frequencies missed the measured ones by 13% in the median and were mostly too high, most of all in the magnets Fe and FeSn, at 1.7 and 2.6 times the measured."}, "notes": ["BoltzTraP2 interpolated the bands from 1313 irreducible k-points. The sums over the Fermi surface are at 300 K, without spin–orbit coupling. The plasma frequency is Drude's, unscreened. All electrons are taken to have one mean free path λ, which isn't calculated. Correlations that make electrons heavier are left out."], "caution": "The crystal's structure or ground state is in some doubt; see the notes after the results.", "structure": {"cell": {"a": 5.708, "c": 13.059}, "sites": [["Sr", "6c", 0, 0, 0.3769], ["Ir", "9d", 0.5, 0, 0.5], ["Sn", "3a", 0, 0, 0]], "relaxed_in": "r²SCAN", "starting_structure": "a calculated one from the Alexandria database"}, "values": {"plasma_frequency_eV": 3.66, "rms_fermi_velocity_1e5_m_per_s": 4.25, "resistivity_times_mean_free_path_1e-16_ohm_m2": 16.8, "lowest_plasma_frequency_eV": 3.42, "highest_plasma_frequency_eV": 4.1, "resistivity_times_mean_free_path_along_best_axis_1e-16_ohm_m2": 14.9, "resistivity_times_mean_free_path_along_worst_axis_1e-16_ohm_m2": 17.9}, "ground_state": {"method": "r²SCAN", "program": "dft", "energy_above_hull_meV_per_atom": 110, "magnetic_order": "none"}, "notes_on_the_results": {"notes": ["The plasma frequency is 3.42 eV in the ab plane and 4.10 along c, with a root mean square of 3.66. On their own k-mesh, these sums have 0.58 states per eV and atom at the Fermi level.", "The resistivity times λ is 17.9 × 10⁻¹⁶ Ω m² in the ab plane and 14.9 along c, with a harmonic mean of 16.8.", "The remaining notes are on the crystal's structure and ground state.", "Spin–orbit coupling takes the ground state's density of states at the Fermi level from 0.61 to 0.92 per eV per atom. So large a change may come from a sharp peak, and is then unreliable."]}, "run_times": {"this_property": ["r²SCAN single point with band energies, 2 runs (6 atoms, 7×7×7 k-mesh): 9 s (bands at 77 k-points) and 21 s (bands at 189 k-points) on 4 vCPUs.", "r²SCAN single point with band energies, 5 runs (6 atoms, 7×7×7 k-mesh): from 8 s (bands at 320 k-points) to 13 s (bands at 1,313 k-points) on 16 vCPUs (AMD EPYC), summing to 53 s.", "BoltzTraP2, band interpolation and Boltzmann transport, 4 runs (6 atoms, 5 bands): from 4 s (189 irreducible k-points) to 12 s (1,313 irreducible k-points) on 4 vCPUs (AMD EPYC), summing to 27 s.", "Together these used 18 vCPU-minutes."]}}